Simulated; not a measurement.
{"formula": "K2MnF6", "space_group": "P6_3mc", "property": "surface energy and band edges", "of": {"face": "(1 0 -1 2)", "terminations": ["2 F, with F at 0.60 Å and F at 1.01 Å beneath it as cut", "F, with K at 0.32 Å and 2 F at 1.51 Å beneath it as cut"]}, "method": {"name": "r²SCAN+U (U = 1.7 eV on Mn) on a slab", "program": "dft"}, "notes": ["The cut isn't flat, but goes round some atoms.", "The cut breaks 31.3 K–F (2.81 to 3.01 Å) bonds per nm², for the two new faces together.", "The slab's two sides differ, so its energy and stress are their means, and any pair of numbers is in the order of the terminations.", "With a U, the d or f electrons at a face may have several states, and no other was sought.", "The slab is bare and stoichiometric. A learned potential (PET-OMat) chose its cut.", "The remaining notes are on the crystal's structure and ground state.", "In our tests on five chlorides and bromides, the gap in r²SCAN with a U was up to 1.5 eV too narrow. We have tested no fluoride, whose gap may be several eV too narrow.", "r²SCAN+U can choose the wrong magnetic order, or give one to a crystal that really has none."], "caution": "Some of these results are doubtful; see the notes after them.", "values": {"mean_surface_energy_J_per_m2": null, "ionisation_energy_eV": null, "electron_affinity_eV": null}, "structure": {"cell": {"a": 5.679, "c": 9.236}, "sites": [["K", "2a", 0, 0, 0], ["K", "2b", "1/3", "2/3", 0.2271], ["Mn", "2b", "1/3", "2/3", 0.8443], ["F", "6c", 0.1794, 0.8206, 0.7362], ["F", "6c", 0.4825, 0.5175, 0.9592]], "relaxed_in": "r²SCAN+U (U = 1.7 eV on Mn)", "starting_structure": "a calculated one from the Materials Project", "slab": {"atoms": 108, "thickness_A": 20.2, "surface_cell": {"a": 5.68, "b": 13.49, "gamma": 90.0}}}, "ground_state": {"method": "r²SCAN+U", "program": "dft", "energy_above_hull_meV_per_atom": 0, "magnetic_order": "ferromagnetic", "kind_of_order_is_decided_in_this_method": false}, "notes_on_the_results": {"notes": ["As cut, the slab has an electric field inside, from a polar cut or from charge that passes between its sides, and it wasn't relaxed. Another termination of this face needn't have one. Such a field tilts a slab's levels, and makes its energy depend on its thickness. So its figures are unreliable, and none is given as a value.", "The remaining notes are on the crystal's structure and ground state.", "The magnetic order is undecided, since the lowest states are too close to rank with confidence.", "The gap depends on the order: in r²SCAN+U and on the same k-points, another state, with opposed spins and no net moment, has a gap that is 0.07 eV wider."], "on_the_method": {"known_error": "None applies, since it gives no value."}}, "run_times": {"this_property": ["The learned potential PET-OMat, first guess at the structure, which DFT may not use (18 atoms): 11 s on 4 vCPUs (AMD EPYC).", "The learned potential PET-OMat, screening and relaxations of candidate slabs, 6 runs: from 65 s (at most 96 atoms, 1 face) to 5.5 min (at most 96 atoms, 10 faces) on 16 vCPUs, summing to 15 min.", "r²SCAN+U single point, 9 runs (spin-polarised, cell with vacuum): from 24 s (54 atoms, 6 k-points) to 2.4 min (108 atoms, 8 k-points) on 16 vCPUs (AMD EPYC), summing to 11 min.", "r²SCAN+U single point, 5 runs (18 atoms, spin-polarised): from 18 s (48 k-points) to 41 s (60 k-points) on 4 vCPUs (AMD EPYC), summing to 2.4 min.", "r²SCAN+U relaxation in a fixed cell, 4 runs (spin-polarised, cell with vacuum, 5 steps): from 72 s (72 atoms, 4 k-points) to 1.9 min (108 atoms, 4 k-points) on 16 vCPUs, summing to 6.4 min.", "r²SCAN+U single point with band energies, 2 runs (spin-polarised, cell with vacuum): 3.7 min (90 atoms, 12 k-points, bands at 18 k-points) and 4.4 min (108 atoms, 9 k-points, bands at 12 k-points) on 16 vCPUs (AMD EPYC).", "r²SCAN+U single point with band energies, 2 runs (18 atoms, bands at 1 k-point, spin-polarised): 14 s (32 k-points) and 15 s (48 k-points) on 4 vCPUs (AMD EPYC).", "HSE06 single point, 3 runs (spin-polarised): from 29 s (18 atoms, 32 k-points) to 5.3 min (72 atoms, 4 k-points, cell with vacuum) on 16 vCPUs (AMD EPYC), summing to 8.7 min.", "Together these used 13 vCPU-hours.", "These runs were for 5 cuts of its faces together."]}}